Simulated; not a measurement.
{"formula": "Ce2Ni3CuSi4", "space_group": "P-4m2", "property": "magnetic ground state among collinear orders", "method": {"name": "r²SCAN", "program": "our DFT code", "known_error": "On compounds of Ce, Yb and the actinides in our tests, it told rightly whether a magnet has a net moment or is an antiferromagnet in 29 of 41, and gave moments to 30 of 43 that have no magnetic order. Its competing phases and elements may have used any of our builds. Put on one zero, their energies agreed within 0.13 meV per atom in nine of ten, but about one magnetic run in fifty ended in another state."}, "notes": ["The moments are spins alone, and a site's is that within a sphere whose radius is about 0.4 of its atom's shortest bond.", "r²SCAN leaves the 4f electron of trivalent Ce at the Fermi level, which can make an insulator a metal. A partly filled 4f shell has several states in r²SCAN, and a calculation can end in one that is up to 0.1 eV per atom above the lowest.", "The moment on Ce is the spin alone, without the orbital moment, which opposes the spin and is usually larger."], "caution": "Some of these results are doubtful; see the notes after them.", "values": {"magnetic_order": "antiferromagnetic", "kind_of_order_is_decided_in_this_method": true, "net_moment_μB_per_formula_unit": 0.0, "site_moments_μB": {"Ce": [0.54, -0.54]}, "list_of_orders": [{"order": "the ground state's order (spins opposed in all of the Ce–Ce pairs at 4.01 Å, half at 5.52 Å and half at 5.55 Å)", "energy_meV_per_magnetic_atom": -3.6}, {"order": "no moments", "energy_meV_per_magnetic_atom": 0}]}, "structure": {"cell": {"a": 4.03, "c": 9.502}, "sites": [["Ce", "2g", 0, 0.5, 0.2518], ["Ni", "1a", 0, 0, 0], ["Ni", "2g", 0, 0.5, 0.6214], ["Cu", "1b", 0.5, 0.5, 0], ["Si", "1c", 0.5, 0.5, 0.5], ["Si", "1d", 0, 0, 0.5], ["Si", "2g", 0, 0.5, 0.8679]], "relaxed_in": "r²SCAN", "starting_structure": "a calculated one from the Alexandria database"}, "ground_state": {"method": "r²SCAN", "program": "our DFT code", "energy_above_hull_meV_per_atom": 3}, "repeats": [{"of": "relaxation and ground state", "report": ["VASP relaxed Ce₂Ni₃CuSi₄ again in r²SCAN, from our DFT code's structure and magnetic order, with VASP's own PAW files and energies of the elements. Our DFT code's values are in brackets.", "It has space group P-4m2, with a = 4.036 Å (4.030 Å), c = 9.498 Å (9.502 Å), and no atom shifted by more than 0.004 Å within the cell.", "Formation energy: −0.771 eV per atom (−0.771).", "Volume: 15.47 Å³ per atom (15.43).", "Gap: 0.00 eV (0.00).", "Largest site moment: 0.60 μB (0.54).", "The repeat ended in the magnetic order that it was started in.", "The repeat started only from the ground state's magnetic order, so it doesn't test which order is lowest."], "run_times": {"this_calculation": ["The learned potential PET-OMat, finite-difference Hessian to precondition DFT's relaxation (20 atoms): 8 s on 4 vCPUs (AMD EPYC).", "VASP, r²SCAN relaxation (20 atoms, 288 k-points, spin-polarised, 5 steps): 5.2 h on 32 vCPUs (AMD EPYC).", "VASP, r²SCAN single point with band energies (20 atoms, 288 k-points, bands at 107 k-points, spin-polarised): 6.7 h on 32 vCPUs (AMD EPYC).", "Together these used 381 vCPU-hours."]}}], "notes_on_the_results": {"notes": ["By their coarse meshes of k-points, the list's energies can be several meV off.", "Spins are opposed in all of the Ce–Ce pairs at 4.03 Å and in half at 5.51 Å. The spins form alternating (110) layers, 2.8 Å apart. Only some starts reach its moments, and DFT often gives such a metal moments that the real one lacks, so this one's may not be real.", "This is the lowest state found from ten collinear starts. The list's distances and energies, per Ce, are from rougher runs with fewer k-points, on the structure relaxed from parallel spins. With the two compared states relaxed and with the full k-points, this state lies 5.5 meV per Ce below the state without moments."]}}